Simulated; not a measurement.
{"formula": "Pd9Al2Sb", "space_group": "P4/mmm", "property": "orbital make-up of the electronic states", "method": {"name": "r²SCAN, with Löwdin's projections of the states", "program": "our DFT code", "known_error": "In our tests on 61 crystals, our DFT code and VASP agreed within 0.05 eV on a centre and 1 point on a share nine times in ten, but another choice of orbitals often changes a share by 10 to 60% of itself, and typically moves a centre by 0.1 eV, or by 0.3 for an early metal's d and 0.7 for a metal's p."}, "notes": ["Our DFT code projects the states on free atoms' orbitals, made orthogonal by Löwdin's method, and our own script averages over energy, so counts and shares are approximate.", "A shell's centre is the mean energy of the middle 80% of its filled states, over all its element's atoms, and its marks are the means around their 10% and 90% points. Its count includes its share of the bonds, so a formally empty shell has one too.", "Energies are from the Fermi level, and states are counted down to −12 eV, or −17 for Al 3p, Sb 5s and Sb 5p. A shell may have gaps between its marks, so its centre is a mean and needn't be a level. Weight in a distant band can pull a mark far out, and the centre too.", "Densities of states are of both spins, and are converged to about 5%, except beside narrow peaks and in dips. Those at the Fermi level are averaged over about 0.1 eV, so beside a steep edge they take in its tail.", "The rest of the states lies in shells that aren't named, such as most elements' outer s, or in no orbital, as between the atoms. Most metals' empty p shells aren't projected on, so their neighbours' counts and shares take in part of that weight.", "These states are calculated without spin–orbit coupling, which would split Sb 5p."], "structure": {"cell": {"a": 3.927, "c": 11.73}, "sites": [["Pd", "1a", 0, 0, 0], ["Pd", "2e", 0, 0.5, 0.5], ["Pd", "2g", 0, 0, 0.3368], ["Pd", "4i", 0, 0.5, 0.1754], ["Al", "2h", 0.5, 0.5, 0.341], ["Sb", "1c", 0.5, 0.5, 0]], "relaxed_in": "r²SCAN", "starting_structure": "a calculated one from the Alexandria database"}, "values": {"filled_shells": {"Pd 4d": {"electrons_per_atom": 9.3, "centre_eV": -2.82, "lower_mark_eV": -4.9, "upper_mark_eV": -0.9}, "Al 3p": {"electrons_per_atom": 1.9, "centre_eV": -3.87, "lower_mark_eV": -5.9, "upper_mark_eV": -1.3}, "Sb 5s": {"electrons_per_atom": 1.6, "centre_eV": -9.72, "lower_mark_eV": -11.6, "upper_mark_eV": -1.3}, "Sb 5p": {"electrons_per_atom": 3.0, "centre_eV": -4.87, "lower_mark_eV": -6.5, "upper_mark_eV": -1.4}}, "states_at_the_fermi_level_per_eV_per_atom": 0.63, "mean_states_per_eV_per_atom_in_ranges_from_the_fermi_level": {"−1.5 to 0 eV": 1.12, "−0.3 to 0 eV": 0.83, "0 to 0.3 eV": 0.3, "0 to 1.5 eV": 0.31}, "shares_at_the_fermi_level_percent": {"Pd 4d": 78, "Al 3p": 5, "Sb 5p": 4, "the rest": 14}, "states_at_the_fermi_level_per_eV_per_atom_of_its_element": {"Pd 4d": 0.65, "Al 3p": 0.17, "Sb 5s": 0.027, "Sb 5p": 0.28}}, "ground_state": {"method": "r²SCAN", "program": "our DFT code", "energy_above_hull_meV_per_atom": 37, "magnetic_order": "none"}, "notes_on_the_results": {"notes": ["Within 1.5 eV of the Fermi level the density of states, per eV and atom and averaged over about 0.1 eV, is highest (1.77) at the lower end of that range. Within 1.5 eV of the Fermi level it is lowest (0.14) at +0.40 eV."]}, "run_times": {"this_property": ["Our DFT code, r²SCAN single point with density of states (12 atoms, 243 k-points, 1,734-point k-mesh for the density of states): 23 s on 16 vCPUs (AMD EPYC)."]}}